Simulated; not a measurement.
{"formula": "AgMgGaTe3", "space_group": "Cm", "property": "dielectric response", "method": {"name": "r²SCAN perturbation theory for the field, and r²SCAN+rVV10 finite displacements for the vibrations, at 0 K", "program": "dft"}, "notes": ["In our tests on crystals that have gaps under 1.5 eV and no Pb or Bi, the electronic permittivity was up to 40% off.", "The indices and the reflectance, at normal incidence, hold well below the gap and above the vibrations, and the polarisability is by Clausius and Mossotti's relation. A single permittivity is a mean over directions, and the single index and the reflectance follow from the mean electronic permittivity. The principal indices are listed lowest first, and the birefringence is their spread.", "Tensors have x along a and y in the plane of a and b, and a Born tensor is that of the atom at its site's listed position, with a row for each direction of the field. An element's sites are numbered in the structure's order.", "The listed frequencies are harmonic, at Γ and transverse, with each degenerate set given once. Stability away from Γ wasn't calculated.", "The static permittivity is for a cell that keeps its shape, so it leaves out any part from a piezoelectric strain.", "The values leave out spin–orbit coupling.", "The remaining notes are on the crystal's structure and ground state.", "r²SCAN+rVV10 puts Cu's and Ag's filled d levels too high, so such a compound's gap is typically 0.6 to 1.1 eV too narrow, and can close."], "caution": "Some of these results are doubtful; see the notes after them.", "values": {"static_permittivity": 10.2, "electronic_permittivity": 7.93, "ionic_permittivity": 2.31, "refractive_index": 2.82, "principal_refractive_indices": [2.769, 2.805, 2.875], "birefringence": 0.105, "reflectance_below_the_gap": 0.227, "electronic_polarisability_Å3_per_formula_unit": 31.3, "static_permittivity_tensor": [[9.59, 0, -0.04], [0, 11.3, 0], [-0.04, 0, 9.82]], "electronic_permittivity_tensor": [[7.67, 0, -0.03], [0, 8.26, 0], [-0.03, 0, 7.86]], "born_charges_e": [{"site": "Ag", "mean": 1.06, "tensor": [[0.97, 0, -0.06], [0, 1.12, 0], [0.04, 0, 1.1]]}, {"site": "Mg", "mean": 1.97, "tensor": [[2.06, 0, -0.41], [0, 1.72, 0], [0.2, 0, 2.12]]}, {"site": "Ga", "mean": 2.57, "tensor": [[2.43, 0, -0.04], [0, 3.06, 0], [0.36, 0, 2.2]]}, {"site": "Te1", "mean": -1.96, "tensor": [[-1.15, 0, 0.02], [0, -2.81, 0], [-0.4, 0, -1.91]]}, {"site": "Te2", "mean": -1.75, "tensor": [[-2.18, 0, -0.04], [0, -1.33, 0], [-0.33, 0, -1.75]]}, {"site": "Te3", "mean": -1.89, "tensor": [[-2.14, 0, 0.52], [0, -1.77, 0], [0.14, 0, -1.75]]}], "infrared_active_frequencies_cm-1": [29, 55, 58, 68, 109, 122, 125, 135, 139, 158, 204, 222, 239, 250, 269], "permittivity_that_each_adds": [0.0, 0.02, 0.02, 0.01, 0.01, 0.1, 0.09, 0.16, 0.01, 0.61, 0.25, 0.2, 0.33, 0.22, 0.27], "other_optical_frequencies_cm-1": [], "highest_polar_longitudinal_frequency_cm-1": 284}, "structure": {"cell": {"a": 14.784, "b": 4.408, "c": 6.409, "beta": 115.9}, "sites": [["Ag", "2a", 0, 0, 0], ["Mg", "2a", 0.328, 0, 0.3292], ["Ga", "2a", 0.6594, 0, 0.6423], ["Te", "2a", 0.1619, 0, 0.8896], ["Te", "2a", 0.4988, 0, 0.2574], ["Te", "2a", 0.8239, 0, 0.5852]], "relaxed_in": "r²SCAN+rVV10", "starting_structure": "a calculated one, made by putting other elements into a structure from the Materials Project or the Crystallography Open Database and relaxing it with the learned potential PET-OMat"}, "ground_state": {"method": "r²SCAN+rVV10", "program": "dft", "energy_above_hull_meV_per_atom": 31, "magnetic_order": "none"}, "notes_on_the_results": {"notes": ["The least direct gap is only 0.63 eV in r²SCAN, whose gaps are usually too narrow, so the electronic permittivity and the figures that follow from it may be too large. In our tests r²SCAN's ε∞ was 7% above measurement in GaAs, but 29% in Cu₂O, whose band edge has d states.", "Of the 2.31 that the ions add to the mean permittivity, 0.61 comes from the vibration at 158 cm⁻¹ (kinetic energy 60% Ga and 40% Te), 0.33 from that at 239 cm⁻¹ (86% Mg and 13% Te) and 0.27 from that at 269 cm⁻¹ (89% Mg). The lowest vibration that adds 0.1 or more is at 135 cm⁻¹ (54% Te and 45% Ag), and adds 0.16. The polar vibrations' mean frequency, weighted by what each adds and taken over inverse squares, is 180 cm⁻¹. That leaves out those under 122 cm⁻¹, which together add only 0.07.", "The lowest optical vibration's kinetic energy is 56% Te and 35% Ag, and the highest one's 89% Mg."], "on_the_method": {"known_error": "In our tests against measurements, in r²SCAN, electronic permittivities over 5, in transition metals' compounds, were typically 16% too high (12 crystals), and static ones under 20 in those compounds were 13% off (10, mostly measured at room temperature)."}}, "run_times": {"this_property": ["r²SCAN+rVV10 finite-difference Γ-point phonons with their ground state (6 atoms, 192 k-points): 8 s on one H100 GPU.", "r²SCAN DFPT permittivity and Born charges with their ground state (6 atoms, 192 k-points, further k-points of its own for the field's response): 47 s on 16 vCPUs (AMD EPYC).", "Together these used 13 vCPU-minutes and 8 s of an H100."]}}